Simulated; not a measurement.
{"formula": "NiS2", "space_group": "Pnnm", "property": "magnetic ground state among collinear orders", "method": {"name": "r²SCAN", "program": "dft", "known_error": "On insulators without a U in our tests, it told rightly whether a magnet has a net moment or is an antiferromagnet in 124 of 135, missed measured ordered moments by 0.4 μB on average, and gave an order to 9 of 22 that really have none. Its competing phases and elements may have used any of our builds. Put on one zero, their energies agreed within 0.13 meV per atom in nine of ten, but about one magnetic run in fifty ended in another state."}, "notes": ["The moments are spins alone, and a site's is that within a sphere whose radius is about 0.4 of its atom's shortest bond.", "r²SCAN's large moments can open a gap in a chalcogenide or pnictide of Fe, Co or Ni that is really a metal, as FeSe is, though a real gap may also be over twice as wide."], "caution": "Some of these results are doubtful; see the notes after them.", "values": {"magnetic_order": "antiferromagnetic", "kind_of_order_is_decided_in_this_method": true, "net_moment_μB_per_formula_unit": 0.0, "site_moments_μB": {"Ni": [1.28, -1.28], "S": [0.14, -0.14, 0.05, -0.05]}, "list_of_orders": [{"order": "the ground state's order (spins opposed in none of the Ni–Ni pairs at 3.58 Å, half at 4.09 Å and all at 5.69 Å)", "energy_meV_per_magnetic_atom": -130}, {"order": "spins opposed in all of the Ni–Ni pairs at 3.58 Å, half at 4.09 Å and none at 5.69 Å", "energy_meV_per_magnetic_atom": -118}, {"order": "spins opposed in all of the Ni–Ni pairs at 3.58 Å, half at 4.09 Å and all at 5.69 Å", "energy_meV_per_magnetic_atom": -118}, {"order": "spins opposed in half of the Ni–Ni pairs at 3.58 Å, 3/4 at 4.09 Å and half at 5.69 Å", "energy_meV_per_magnetic_atom": -114}, {"order": "parallel spins", "energy_meV_per_magnetic_atom": 0}]}, "structure": {"cell": {"a": 4.63, "b": 5.686, "c": 3.561}, "sites": [["Ni", "2a", 0, 0, 0], ["S", "4g", 0.1794, 0.3915, 0]], "relaxed_in": "r²SCAN", "starting_structure": "a calculated one from the Alexandria database"}, "ground_state": {"method": "r²SCAN", "program": "dft", "energy_above_hull_meV_per_atom": 8}, "notes_on_the_results": {"notes": ["By their coarse meshes of k-points, the list's energies can be several meV off.", "The crystal lies 8 meV per atom above another structure of this formula, a measured one (COD 9008392) in space group Pa-3.", "Spins are parallel out to 3.56 Å, and opposed in half of the Ni–Ni pairs at 4.08 Å and in all at 4.63 Å. The spins form alternating (110) layers, 3.6 Å apart.", "This is the lowest state found from 11 collinear starts. The list's distances and energies, per Ni, are from rougher runs with fewer k-points, on the structure relaxed from parallel spins. With the two compared states relaxed and with the full k-points, this state lies 133 meV per Ni below parallel spins. The list leaves out further states, from −111 up. In the list, the state at 0 is a metal."]}}